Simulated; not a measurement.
{"layers_of": "I", "formula": "I", "series": "Only the coverage changes.", "face": "C49-TiSi₂(021)", "about": "Part of a network of reactions for the thermal atomic layer deposition of TiSi2 on itself. The slab was cut from the crystal at rev-vdW-DF2's lattice (a = 3.537, b = 13.585, c = 3.572 Å), and is 8.6 Å thick, with its lowest 56% of atoms held and Si outermost. In rev-vdW-DF2 it had the lowest surface energy, by only 0.1%, of 34 endings of 9 low-index faces that aren't polar, each in its smallest cell, at chemical potentials midway between those of the film's equilibria with its two neighbouring solids. In rev-vdW-DF2's tests of this slab with Cl, CO and an adatom, a finer k-mesh than the energies' moved an energy of adsorption by up to 0.010 eV (0.7%), a wider cell (where the site was the same) by 0.01 eV (0.8%), and more held layers by 0.04 eV (3.3%), where the percentages are of those energies' mean size. By rev-vdW-DF2's static energies this ending would take up more Si even at the film's Si-poor limit, so a lone fragment here binds to a face that would probably be partly covered. The solid TiSi2 of a cycle's reactions is the usual form, against which this one's static energy is -0.015 eV an atom in rev-vdW-DF2. The film is taken to be this form of the crystal, though it may grow in another, or be amorphous.", "method": "Plane-wave PAW DFT in our DFT code. rev-vdW-DF2 made the structures and vibrations, from starts that learned potentials proposed, and r²SCAN+rVV10, optB88-vdW and RPBE are single points on those structures. optB88-vdW is close kin to rev-vdW-DF2, so their agreement shows little. RPBE has no dispersion, so it binds large fragments too weakly, to the slab and to each other. A star marks what is adsorbed. Energies are electronic, with no zero-point energy unless they say so. PET-MAD ran with D3 dispersion. The slab is Ti30Si60, with its lowest 50 atoms held, in a cell of 1.36 nm² by 25 Å, with a dipole correction. Its k-mesh is 2×2 shifted for structures and 3×3 for energies, which are extrapolated from a Gaussian smearing of 0.2 eV. Each energy had a search for lower electronic states. rev-vdW-DF2's also tested for a magnet, and the other methods have spin only where it found one. Each layer is the lowest that was found with every copy whole and touching the slab, and with no atom of the slab over about 1.8 Å from its site. It has to repeat with the cell, so an order that doesn't fit is missed. Copies may not come within bonding distance, of about 1.25 single bonds, except by metal, Si or B atoms, or as bare P. Nothing here tests a layer against breaking up, or against a compound of the film.", "known_errors": ["Against 9 binding energies of H, O and small molecules on Ru, Rh and Ir, derived from measurements, the mean absolute error was 0.33 eV (29% of the mean size) in rev-vdW-DF2, 0.49 (43%) in r²SCAN+rVV10, 0.33 (29%) in optB88-vdW and 0.29 (25%) in RPBE. In rev-vdW-DF2, all of them were too strong. RPBE's error is mostly that of NH₃ and two alkanes, which it binds too weakly or not at all. In rev-vdW-DF2, 7 differences between them of over 0.2 eV (0.61 on average) were 25% off, and 100% had the right sign. So rev-vdW-DF2 missed our pass mark (0.2 eV and 25%, with differences under 50% off and 85% right in sign). Trends between faces are barely tested. No measured case had a halogen, a precursor or a large ligand, or was on Mo or a compound.", "Against the 7 densest layers seen in vacuum on Ru and Rh, the mean absolute error was 0.10 of a layer (17% of the mean size) in rev-vdW-DF2, 0.14 (23%) in r²SCAN+rVV10, 0.10 (17%) in optB88-vdW and 0.08 (14%) in RPBE. Ours end where one more molecule binds by under 30 kT, partly at assumed temperatures, and Cl's and Br's were 56% and 31% too dense in rev-vdW-DF2, though slow sticking may limit the measured ones. Against 2 measured falls of binding with coverage on Ru, the mean absolute error was 0.18 eV (41% of the mean size) in rev-vdW-DF2, 0.15 (34%) in r²SCAN+rVV10, 0.18 (40%) in optB88-vdW and 0.07 (16%) in RPBE. So rev-vdW-DF2 met our pass mark (20% in the layers, and 0.2 eV and 50% in the falls). No measured case was of a large ligand, or on Mo or a compound.", "For 42 random fragments and faces, a search twice as long from another seed differed by 0.010 eV a copy on average over 216 counts (4% of their mean change with coverage), and 0.24 at worst, where no atom of the slab had moved by over 0.8 Å. Where one had, it was 0.037 eV a copy on average over 69 counts (11% of their mean change with coverage), and 0.23 at worst.", "In 54 random cases with no spin in the narrower cells, VASP's r²SCAN+rVV10 gave the changes in a copy's mean energy with coverage within 0.011 eV of this program's on average (2.4% of their mean size), and 0.05 eV at worst."], "search": "At each count the learned potential PET-MAD began 64 to 80 relaxations, of ordered and random arrangements and of changes to the lowest. Another learned potential also ranked the lowest, with short anneals. DFT relaxed up to 4 of each count, and a lower one may exist.", "reaction": "½ I2(g) → I*", "how_to_read": "A further copy's energy is the mean for those added since the row before. Structures have z from the clean slab's highest atom. Only the last listed copy vibrates, with everything else still, and it needn't be a typical one.", "clean_face_in_rev-vdW-DF2": {"sides_Å": [[11.71, 0.0], [-1.65, 11.59]], "repeats_of_its_smallest_cell": 5, "work_function_eV": 4.95, "highest_atoms_Å": "Si 8.72 1.95 -2.32; Si 6.04 4.27 -2.32; Si 9.74 11.22 -2.32; Si 0.70 8.90 -2.32; Si 3.37 6.58 -2.32; Si 4.95 11.10 -1.83; Si 3.93 1.83 -1.83; Si 7.62 8.78 -1.83; Si 10.29 6.46 -1.83; Si 1.26 4.14 -1.83; Ti 3.24 9.13 -1.30; Ti 0.57 11.44 -1.30; Ti 5.91 6.81 -1.30; Ti 8.58 4.49 -1.31; Ti 11.25 2.17 -1.31; Ti 6.46 2.05 -1.03; Ti 3.79 4.37 -1.03; Ti 7.48 11.32 -1.03; Ti 10.16 9.00 -1.03; Ti 1.12 6.68 -1.03; Si 4.80 0.13 -0.28; Si 2.12 2.45 -0.28; Si 5.81 9.41 -0.28; Si 8.49 7.08 -0.28; Si -0.55 4.76 -0.28; Si 0.87 9.10 0.00; Si 9.91 11.42 0.00; Si 3.55 6.78 0.00; Si 6.22 4.46 0.00; Si 8.89 2.14 0.00"}, "layers": [{"copies": 1, "per_nm²": 0.7, "each_further_copy_eV": {"rev-vdW-DF2": -1.7, "r²SCAN+rVV10": -1.84, "optB88-vdW": -1.67, "RPBE": -1.2, "range": "0.64 eV, 40% of their mean size (0.17 eV without RPBE)", "signs": "agree"}, "in_rev-vdW-DF2": {"copies_by_their_bonds": {"I to 1 Si and 1 Ti": 1}, "bonds_to_the_slab_Å": {"I–Si": "2.54", "I–Ti": "2.94"}, "mean_bader_charge_e": -0.43, "work_function_eV": 4.79, "largest_move_of_a_slab_atom_Å": 0.31, "the_last_copy's_wavenumbers_cm-1": "47 67 128", "structure_Å": "I 5.57 1.03 1.63"}}, {"copies": 2, "per_nm²": 1.5, "each_further_copy_eV": {"rev-vdW-DF2": -1.68, "r²SCAN+rVV10": -1.83, "optB88-vdW": -1.65, "RPBE": -1.19, "range": "0.64 eV, 40% of their mean size (0.18 eV without RPBE)", "signs": "agree"}, "mean_of_all_copies_eV": {"rev-vdW-DF2": -1.69, "r²SCAN+rVV10": -1.83, "optB88-vdW": -1.66, "RPBE": -1.2}, "in_rev-vdW-DF2": {"copies_by_their_bonds": {"I to 1 Si and 1 Ti": 2}, "bonds_to_the_slab_Å": {"I–Si": "2.55", "I–Ti": "2.94"}, "to_the_nearest_other_copy_Å": "7.06", "mean_bader_charge_e": -0.43, "work_function_eV": 4.64, "largest_move_of_a_slab_atom_Å": 0.32, "the_last_copy's_wavenumbers_cm-1": "47 66 127", "structure_Å": "I 9.25 7.98 1.63; I 5.57 1.01 1.63"}}, {"copies": 3, "per_nm²": 2.2, "each_further_copy_eV": {"rev-vdW-DF2": -1.6, "r²SCAN+rVV10": -1.73, "optB88-vdW": -1.56, "RPBE": -1.05, "range": "0.68 eV, 46% of their mean size (0.17 eV without RPBE)", "signs": "agree"}, "mean_of_all_copies_eV": {"rev-vdW-DF2": -1.66, "r²SCAN+rVV10": -1.8, "optB88-vdW": -1.63, "RPBE": -1.15}, "in_rev-vdW-DF2": {"copies_by_their_bonds": {"I to 1 Si and 1 Ti": 3}, "bonds_to_the_slab_Å": {"I–Si": "2.55", "I–Ti": "2.94 to 2.95"}, "to_the_nearest_other_copy_Å": "3.94 to 6.87", "mean_bader_charge_e": -0.43, "work_function_eV": 4.51, "largest_move_of_a_slab_atom_Å": 0.33, "the_last_copy's_wavenumbers_cm-1": "47 67 126", "structure_Å": "I 2.74 3.46 1.63; I 5.72 0.88 1.63; I 9.26 7.97 1.63"}}, {"copies": 4, "per_nm²": 2.9, "each_further_copy_eV": {"rev-vdW-DF2": -1.39, "r²SCAN+rVV10": -1.49, "optB88-vdW": -1.34, "RPBE": -0.77, "range": "0.72 eV, 58% of their mean size (0.15 eV without RPBE)", "signs": "agree"}, "mean_of_all_copies_eV": {"rev-vdW-DF2": -1.59, "r²SCAN+rVV10": -1.72, "optB88-vdW": -1.56, "RPBE": -1.05}, "in_rev-vdW-DF2": {"copies_by_their_bonds": {"I to 1 Si and 1 Ti": 4}, "bonds_to_the_slab_Å": {"I–Si": "2.55 to 2.56", "I–Ti": "2.93 to 2.95"}, "to_the_nearest_other_copy_Å": "3.71 to 3.79", "mean_bader_charge_e": -0.43, "work_function_eV": 4.38, "largest_move_of_a_slab_atom_Å": 0.34, "the_last_copy's_wavenumbers_cm-1": "61 67 122", "structure_Å": "I 5.50 1.07 1.62; I 8.30 -1.36 1.62; I 9.51 7.74 1.61; I 2.63 3.55 1.61"}}, {"copies": 5, "per_nm²": 3.7, "each_further_copy_eV": {"rev-vdW-DF2": -1.42, "r²SCAN+rVV10": -1.52, "optB88-vdW": -1.44, "RPBE": -0.99, "range": "0.53 eV, 39% of their mean size (0.10 eV without RPBE)", "signs": "agree"}, "mean_of_all_copies_eV": {"rev-vdW-DF2": -1.55, "r²SCAN+rVV10": -1.68, "optB88-vdW": -1.53, "RPBE": -1.04}, "in_rev-vdW-DF2": {"copies_by_their_bonds": {"I to 1 Si and 1 Ti": 4, "I to 1 Si": 1}, "bonds_to_the_slab_Å": {"I–Si": "2.54 to 2.57", "I–Ti": "2.91 to 2.94"}, "to_the_nearest_other_copy_Å": "3.71 to 4.06", "mean_bader_charge_e": -0.42, "work_function_eV": 4.66, "largest_move_of_a_slab_atom_Å": 0.34, "the_last_copy_is_bonded": "I to 1 Si and 1 Ti", "the_last_copy's_wavenumbers_cm-1": "68 85 128", "structure_Å": "I 9.19 8.02 1.62; I 6.34 10.52 1.60; I 3.12 3.15 1.60; I 3.90 7.21 2.61; I 12.02 5.62 1.60"}}, {"copies": 8, "per_nm²": 5.9, "each_further_copy_eV": {"rev-vdW-DF2": -1.33, "r²SCAN+rVV10": -1.43, "optB88-vdW": -1.33, "RPBE": -0.78, "range": "0.65 eV, 53% of their mean size (0.10 eV without RPBE)", "signs": "agree"}, "mean_of_all_copies_eV": {"rev-vdW-DF2": -1.47, "r²SCAN+rVV10": -1.59, "optB88-vdW": -1.46, "RPBE": -0.94}, "in_rev-vdW-DF2": {"copies_by_their_bonds": {"I to 1 Si and 1 Ti": 5, "I to 1 Si": 3}, "bonds_to_the_slab_Å": {"I–Si": "2.53 to 2.57", "I–Ti": "2.87 to 2.90"}, "to_the_nearest_other_copy_Å": "3.52 to 4.09", "mean_bader_charge_e": -0.4, "work_function_eV": 4.89, "largest_move_of_a_slab_atom_Å": 0.36, "the_last_copy_is_bonded": "I to 1 Si and 1 Ti", "the_last_copy's_wavenumbers_cm-1": "64 100 129", "structure_Å": "I 0.25 5.69 1.57; I 6.34 5.11 2.58; I 9.51 2.36 2.58; I 1.25 9.53 2.59; I 6.59 10.31 1.57; I 9.30 8.00 1.57; I 5.62 1.08 1.57; I 2.91 3.34 1.57"}}, {"copies": 9, "per_nm²": 6.6, "each_further_copy_eV": {"rev-vdW-DF2": -1.12, "r²SCAN+rVV10": -1.19, "optB88-vdW": -1.14, "RPBE": -0.52, "range": "0.67 eV, 68% of their mean size (0.07 eV without RPBE)", "signs": "agree"}, "mean_of_all_copies_eV": {"rev-vdW-DF2": -1.43, "r²SCAN+rVV10": -1.54, "optB88-vdW": -1.42, "RPBE": -0.9}, "in_rev-vdW-DF2": {"copies_by_their_bonds": {"I to 1 Si and 1 Ti": 5, "I to 1 Si": 4}, "bonds_to_the_slab_Å": {"I–Si": "2.53 to 2.58", "I–Ti": "2.87 to 2.89"}, "to_the_nearest_other_copy_Å": "3.53 to 3.94", "mean_bader_charge_e": -0.39, "work_function_eV": 4.97, "largest_move_of_a_slab_atom_Å": 0.38, "the_last_copy_is_bonded": "I to 1 Si and 1 Ti", "the_last_copy's_wavenumbers_cm-1": "71 100 129", "structure_Å": "I 9.29 8.01 1.58; I 6.63 10.34 1.57; I 2.91 3.36 1.56; I 4.46 6.85 2.51; I 0.27 5.71 1.57; I 8.83 3.06 2.51; I 1.38 9.40 2.60; I 0.08 0.37 2.60; I 5.59 1.03 1.56"}}, {"copies": 10, "per_nm²": 7.4, "each_further_copy_eV": {"rev-vdW-DF2": -0.59, "r²SCAN+rVV10": -0.58, "optB88-vdW": -0.6, "RPBE": 0.03, "range": "0.63 eV, 140% of their mean size (0.02 eV without RPBE)", "signs": "too near zero to tell"}, "mean_of_all_copies_eV": {"rev-vdW-DF2": -1.35, "r²SCAN+rVV10": -1.45, "optB88-vdW": -1.34, "RPBE": -0.8}, "in_rev-vdW-DF2": {"copies_by_their_bonds": {"I to 1 Si and 1 Ti": 5, "I to 1 Si": 5}, "bonds_to_the_slab_Å": {"I–Si": "2.54 to 2.58", "I–Ti": "2.88"}, "to_the_nearest_other_copy_Å": "3.54", "mean_bader_charge_e": -0.36, "work_function_eV": 4.89, "largest_move_of_a_slab_atom_Å": 0.36, "the_last_copy_is_bonded": "I to 1 Si", "the_last_copy's_wavenumbers_cm-1": "38 83 102", "structure_Å": "I 9.29 8.00 1.57; I 6.62 10.32 1.57; I 2.92 3.37 1.57; I 3.91 7.20 2.62; I 0.25 5.69 1.57; I 9.25 2.56 2.61; I 1.24 9.52 2.61; I 0.21 0.24 2.62; I 5.59 1.05 1.57; I 6.58 4.88 2.61"}}, {"copies": 12, "per_nm²": 8.8, "mean_of_all_copies_eV": {"rev-vdW-DF2": -1.07, "r²SCAN+rVV10": -1.16, "optB88-vdW": -1.07, "RPBE": -0.49}, "in_rev-vdW-DF2": {"copies_by_their_bonds": {"I to 1 Si": 8, "I to 1 Si and 2 Ti": 2, "I to 1 Si and 1 Ti": 2}, "bonds_to_the_slab_Å": {"I–Si": "2.50 to 2.64", "I–Ti": "2.76 to 2.83"}, "to_the_nearest_other_copy_Å": "3.44 to 3.58", "mean_bader_charge_e": -0.37, "work_function_eV": 5.02, "largest_move_of_a_slab_atom_Å": 1.23, "the_last_copy_is_bonded": "I to 1 Si", "the_last_copy's_wavenumbers_cm-1": "60 82 103", "structure_Å": "I 5.24 3.43 1.14; I 4.75 0.07 2.17; I 2.00 2.69 2.04; I 9.42 8.16 1.43; I 10.02 3.39 3.03; I 0.84 9.07 2.77; I 6.08 9.32 2.04; I 8.00 1.04 1.14; I 7.29 5.76 3.03; I 11.33 -0.09 2.69; I 0.39 5.83 1.43; I 3.66 6.57 2.68"}}], "denser_layers": "With 13 copies DFT's relaxations left no such layer: two copies came within bonding distance (4 starts). So the last row is where the search ended, and a real layer may saturate before or after it.", "whether_the_methods_agree_on_further_copies": {"margin_eV": 0.05, "on_each_member's_sign": {"agree": 7, "disagree": 0, "too_close_to_tell": 1}, "on_each_pair's_order": {"agree": 25, "disagree": 0, "too_close_to_tell": 3}}, "doubts": ["Some of these results are doubtful; see the notes after them."], "notes_on_the_results": {"doubts": ["With 12 in the cell, atoms of the slab move by up to 1.2 Å, which the listed structures don't show. So those energies include a lifting of atoms or a rebuilding of the face, which wasn't searched for itself. They can lie several eV a cell above the lowest, so no further copy's energy is listed between such a row and the next."]}, "run_times": ["a search for a fragment's layers with the learned potential PET-MAD (105 atoms): 2,374 s on 16 vCPUs (Intel Xeon).", "anneals by molecular dynamics, and relaxations with a learned potential, and not DFT, 10 runs (91 to 103 atoms): 90 to 113 s each on one shared H100.", "relaxations with a learned potential, and not DFT, 10 runs (91 to 103 atoms): 1 s each on one shared H100.", "rev-vdW-DF2 relaxation of a slab in our DFT code, 36 runs (90 to 103 atoms): 50 to 394 s each on 16 vCPUs (AMD EPYC, Intel Xeon).", "rev-vdW-DF2 single point on a slab in our DFT code, with a search for lower electronic states, 11 runs (90 to 102 atoms): 31 to 1,008 s each on 16 vCPUs (AMD EPYC, Intel Xeon).", "r²SCAN+rVV10 single point on a slab in our DFT code, with a search for lower electronic states, 10 runs (90 to 102 atoms): 119 to 808 s each on 16 vCPUs (AMD EPYC, Intel Xeon).", "optB88-vdW single point on a slab in our DFT code, with a search for lower electronic states, 10 runs (90 to 102 atoms): 33 to 169 s each on 16 vCPUs (AMD EPYC, Intel Xeon).", "RPBE single point on a slab in our DFT code, with a search for lower electronic states, 10 runs (90 to 102 atoms): 31 to 184 s each on 16 vCPUs (AMD EPYC, Intel Xeon).", "rev-vdW-DF2 force constants of an adsorbate by finite differences in our DFT code, 9 runs (91 to 102 atoms): 93 to 338 s each on 16 vCPUs (AMD EPYC, Intel Xeon)."]}